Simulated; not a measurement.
{"formula": "Ce2NiSe4", "space_group": "P2_1/m", "property": "electric field gradients and quadrupole couplings", "method": {"name": "r²SCAN", "program": "our DFT code", "known_error": "In our tests on 74 crystals, none a known magnet or with a U, 83 quadrupole couplings lay typically 10% from the measured ones, but small ones can be far off, and in four salts with nearly degenerate d orbitals Fe's Mössbauer splittings were mostly 1.6 to 3 times too large."}, "notes": ["The gradients are for atoms at rest. Vzz is the tensor's principal value of largest size. A coupling is the size of eQVzz/h, for the isotope's tabulated quadrupole moment Q (Stone, IAEA, INDC(NDS)-0833, 2021). A site's number counts its element's sites in the structure's order.", "Spin–orbit coupling is left out, which can move the gradients at and beside Ce. In our tests it moved some heavy elements' by next to nothing, and Bi's in Bi₂Se₃ by over half.", "The gradient at Ni is less sure than the known error says. In our repeats of gradients over 0.3 × 10²¹ V/m² that passed our other checks, our DFT code's and VASP's sizes differed by over a quarter at 17 of 48 sites of Ni and 12 of 44 of Ir, against 4% of all others.", "The gradients are those of the magnetic state, whose order, uneven filling of the orbitals or slight distortion can give a site a gradient or an asymmetry that the structure's symmetry forbids. Where it makes a site's atoms differ, the largest is given. An NQR line leaves out the hyperfine field of that order, which would split it.", "The remaining notes are on the crystal's structure and ground state.", "r²SCAN leaves the 4f electron of trivalent Ce at the Fermi level, which can make an insulator a metal. A partly filled 4f shell has several states in r²SCAN, and a calculation can end in one that is up to 0.1 eV per atom above the lowest.", "Without a U, r²SCAN can turn an insulating sulfide or selenide with moments into a metal, as r²SCAN did GaV₄S₈ in our tests, though most such metals had no gap in HSE06 either.", "r²SCAN can give a metal moments that are too large, or that the real one lacks, and can choose the wrong order."], "caution": "Some of these results are doubtful; see the notes after them.", "values": {"sites": {"Ce1": {"Vzz_1e21_V_per_m2": null}, "Ce2": {"Vzz_1e21_V_per_m2": null}, "Ni": {"Vzz_1e21_V_per_m2": -6.26, "asymmetry": 0.62, "Vzz_axis": "at 83° to its shortest bond (to Se)", "isotope": "61Ni", "quadrupole_coupling_size_MHz": 24.5, "highest_NQR_line_MHz": 13.0}, "Se1": {"Vzz_1e21_V_per_m2": 4.56, "asymmetry": 0.87}, "Se2": {"Vzz_1e21_V_per_m2": 6.08, "asymmetry": 0.95}, "Se3": {"Vzz_1e21_V_per_m2": 21.6, "asymmetry": 0.26}}}, "structure": {"cell": {"a": 6.976, "b": 5.964, "c": 8.385, "beta": 106.98}, "sites": [["Ce", "2e", 0.2293, 0.25, 0.4303], ["Ce", "2e", 0.2409, 0.25, 0.9375], ["Ni", "2e", 0.7521, 0.25, 0.8187], ["Se", "2e", 0.9182, 0.25, 0.1028], ["Se", "2e", 0.9239, 0.25, 0.613], ["Se", "4f", 0.4925, 0.5046, 0.7456]], "relaxed_in": "r²SCAN", "starting_structure": "a calculated one from the Alexandria database"}, "ground_state": {"method": "r²SCAN", "program": "our DFT code", "energy_above_hull_meV_per_atom": 55, "magnetic_order": "ferrimagnetic", "kind_of_order_is_decided_in_this_method": false}, "notes_on_the_results": {"notes": ["In 10²¹ V/m², Vzz comes out as −3.87 (asymmetry 0.01) at Ce1 and +5.66 (asymmetry 0.37) at Ce2. That isn't given as a value, since the f shell may be partly filled, and this calculation can't be relied on for which of its orbitals are filled.", "At Ni, a coarser mesh of k-points changes the gradient by 14%.", "By Löwdin's projections, Ni's d orbitals hold 8.84 electrons, and dxy + dx²−y² − (dxz + dyz)/2 − dz² is −0.16, with z along the axis of Vzz. These counts move charge from anions to cations, so they compare only between sites with like neighbours, and to about 0.03 electron. A positive imbalance makes Vzz more positive, but uneven p orbitals, which aren't counted, often outweigh it.", "At Se1, Se2 and Se3, a coarser mesh of k-points may change the gradient by up to a quarter, or by 0.04 × 10²¹ V/m² where it is small.", "Where the asymmetry is near 1, Vzz's sign and axis say little.", "The remaining notes are on the crystal's structure and ground state.", "The magnetic order is undecided, since the lowest states are too close to rank with confidence."]}, "run_times": {"this_property": ["Our DFT code, r²SCAN single point with electric field gradients, 3 runs (14 atoms, spin-polarised): from 5.8 min (294 k-points) to 12 min (576 k-points) on 32 vCPUs, summing to 28 min.", "Our DFT code, r²SCAN single point with electric field gradients, with its SCF unconverged, 2 runs (14 atoms, spin-polarised): 7.3 min (294 k-points) and 17 min (576 k-points) on 16 vCPUs (Intel Xeon).", "Our DFT code, r²SCAN single point, with its SCF unconverged (14 atoms, 280 k-points, spin-polarised): 8.6 min on 16 vCPUs (Intel Xeon).", "Our DFT code, r²SCAN single point (14 atoms, 280 k-points, spin-polarised): 18 min on 32 vCPUs (AMD EPYC).", "Together these used 33 vCPU-hours."]}}